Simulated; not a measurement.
{"formula": "Ba4InReO8", "space_group": "Cmmm", "property": "relaxed structure and formation energy", "method": {"name": "r²SCAN", "program": "dft", "known_error": "On oxides and halides in our tests, it missed measured formation enthalpies by 0.07 eV per atom and volumes by 1% on average. Its competing phases and elements may have used any of our builds. Put on one zero, their energies agreed within 0.13 meV per atom in nine of ten, but about one magnetic run in fifty ended in another state."}, "notes": ["A learned potential took the relaxation's first steps, and DFT finished it. No distortion of lower symmetry was looked for, except any that an order of spins or orbitals brings, so the crystal may be unstable against one.", "The values with spin–orbit coupling rest on a further run, with no atom moved and the spins started along c. All the others leave it out.", "The hull is built from a list of measured and predicted phases of these elements, in the same method. Most of those were relaxed by a learned potential and then loosely by DFT, which in a few left the potential's cell as it was.", "In our tests the cohesive energies of 22 transition metals missed by 0.4 eV per atom on average, and a compound carries its elements' errors in proportion.", "A label such as Ba1 counts that element's sites, in the structure's order.", "The formation energy is relative to bcc Ba, tetragonal In, hcp Re and O₂ molecules.", "Our list of phases has no other structure of this formula, so none was compared.", "Its gap is called direct or indirect in the zone of the magnetic cell, which is twice as large as the crystal's primitive cell and folds its bands.", "The magnetic orders were compared without spin–orbit coupling, which is strong on Re, and can change which is lowest.", "r²SCAN can choose the wrong magnetic order, or give one to a crystal that really has none."], "caution": "Some of these results are doubtful; see the notes after them.", "values": {"formation_energy_eV_per_atom": -2.545, "energy_above_hull_meV_per_atom": 0, "cohesive_energy_eV_per_atom": 5.46, "band_gap_eV": 0.29, "gap_is_direct": false, "least_direct_gap_eV": 0.42, "density_g_per_cm3": 7.08, "volume_Å3_per_atom": 16.38, "magnetic_order": "antiferromagnetic", "kind_of_order_is_decided_in_this_method": true, "net_moment_μB_per_formula_unit": 0.0, "formation_energy_with_spin_orbit_eV_per_atom": -2.543, "band_gap_with_spin_orbit_eV": 0.32, "dimensions_of_bonding": 3, "is_polar": false, "nearest_neighbours_Å": {"Re–O": 1.97, "In–O": 2.13, "Ba–O": 2.58}, "neighbours": {"Ba1 and Ba2": "9 O at 2.58 to 2.97 Å", "In": "6 O (2 at 2.13 and 4 at 2.19 Å) [InO₆ octahedron]", "Re": "6 O (2 at 1.97 and 4 at 1.98 Å) [ReO₆ octahedron]", "O1": "1 In at 2.13 Å and 5 Ba (1 at 2.58, 2 at 2.94 and 2 at 2.97 Å)", "O2": "1 Re at 1.97 Å and 5 Ba (1 at 2.73, 2 at 2.93 and 2 at 2.96 Å)", "O3": "1 Re at 1.98 Å, 1 In at 2.19 Å (Re–O–In 178°) and 4 Ba (2 at 2.80 and 2 at 2.86 Å)"}, "shortest_distances_of_other_pairs_Å": {"Ba–Re": 3.5, "Ba–In": 3.5, "Ba–Ba": 3.81}, "lowest_mixture_of_other_formulas": [{"formula": "Ba11Re4O24", "space_group": "I4_1/a", "share_of_atoms": 0.696, "formation_energy_eV_per_atom": -2.668, "structure_is_by_analogy": true}, {"formula": "Ba3In2O6", "space_group": "I4/mmm", "share_of_atoms": 0.225, "formation_energy_eV_per_atom": -2.413, "structure_is_from": "the Materials Project"}, {"formula": "BaO", "space_group": "Fm-3m", "share_of_atoms": 0.041, "formation_energy_eV_per_atom": -2.759, "structure_is_from": "the Materials Project"}, {"formula": "BaIn4", "space_group": "I4/mmm", "share_of_atoms": 0.038, "formation_energy_eV_per_atom": -0.513, "structure_is_from": "the Materials Project"}], "energy_above_that_mixture_meV_per_atom": -13}, "structure": {"cell": {"a": 5.915, "b": 13.227, "c": 5.863}, "sites": [["Ba", "4i", 0, 0.3559, 0], ["Ba", "4j", 0, 0.1443, 0.5], ["In", "2a", 0, 0, 0], ["Re", "2c", 0.5, 0, 0.5], ["O", "4i", 0, 0.1609, 0], ["O", "4j", 0, 0.351, 0.5], ["O", "8o", 0.2576, 0, 0.2679]], "relaxed_in": "r²SCAN", "before_relaxation": {"source": "a calculated one, made by putting other elements into a structure from the Materials Project or the Crystallography Open Database and relaxing it with the learned potential PET-OMat", "space_group": "Cmmm", "cell": {"a": 5.963, "b": 13.345, "c": 5.975}, "sites": [["Ba", "4i", 0, 0.3556, 0], ["Ba", "4j", 0, 0.1442, 0.5], ["In", "2a", 0, 0, 0], ["Re", "2c", 0.5, 0, 0.5], ["O", "4i", 0, 0.1602, 0], ["O", "4j", 0, 0.3495, 0.5], ["O", "8o", 0.2622, 0, 0.2658]]}}, "notes_on_the_results": {"notes": ["Through its 9 O, Ba1 shares faces with 5 Ba, 2 In and 2 Re, edges with 4 Ba, and corners with 8 Ba and 1 In. Through its 9 O, Ba2 shares faces with 5 Ba, 2 In and 2 Re, edges with 4 Ba, and corners with 8 Ba and 1 Re. Through its 6 O, In shares faces with 8 Ba, and corners with 2 Ba and 4 Re. Through its 6 O, Re shares faces with 8 Ba, and corners with 2 Ba and 4 In.", "Without a U, the gap in r²SCAN of a compound with moments on an open d shell can be several times too narrow."]}, "run_times": {"relaxation_and_ground_state": ["The learned potential PET-MAD, first guess at the structure, which DFT may not use (14 atoms): 11 s on 4 vCPUs (AMD EPYC).", "r²SCAN single point, 6 runs (14 atoms): from 7 s (96 k-points, light settings) to 35 s (48 k-points, spin-polarised) on 4 vCPUs, summing to 93 s.", "r²SCAN single point, 9 runs (spin-polarised): from 8 s (28 atoms, 45 k-points, light settings) to 35 s (28 atoms, 200 k-points) on 16 vCPUs, summing to 2.4 min.", "r²SCAN relaxation (14 atoms, 200 k-points, spin-polarised, 6 steps): 19 s on 16 vCPUs (AMD EPYC).", "r²SCAN single point with band energies, 3 runs (28 atoms, spin-polarised): from 13 s (36 k-points, bands at 13 k-points) to 64 s (200 k-points, bands at 106 k-points) on 16 vCPUs (AMD EPYC), summing to 2.0 min.", "r²SCAN+SOC single point with band energies (28 atoms, 36 k-points, bands at 13 k-points): 60 s on 16 vCPUs (AMD EPYC).", "Together these used 99 vCPU-minutes."]}}